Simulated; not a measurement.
{"formula": "ScNiZn", "space_group": "Cmcm", "property": "electron–phonon coupling and superconductivity", "method": {"name": "Harmonic phonons and their coupling to the electrons by linear response in r²SCAN, without spin–orbit coupling, and then the isotropic Eliashberg equations, with an assumed μ* of 0.13, the conventional value (arXiv:cond-mat/9604124), which we take at the phonons' root mean square energy", "program": "dft", "known_error": "In our tests on 39 superconductors it gave 0.3 to 5.5 times the measured transition temperature, and typically 1.3 times, on 20 its λ was typically 1.5 times the value inferred from experiment, and a few metals that hardly superconduct, or don't, got transitions of up to 12 K."}, "notes": ["The mesh of phonons stands for a supercell 12 Å wide. The electrons' smearing of 0.4 eV, with which the phonons were calculated, can hide a weak charge-density wave. For the sums over the Fermi surface, the phonons and their coupling were interpolated onto a much denser mesh.", "In our test, V and two compounds of Ni got three to five times their measured transitions, and other crystals that are rich in V, Cr or Ni may too.", "A transition temperature of zero means that none was found down to 0.1 K.", "Our own script gets the gap at 0 K, which is Δ and not 2Δ, from the isotropic transition by Mitrović's fit, the coherence length from that gap, and the penetration depth from λ and the plasma energy, as means over directions for a crystal without defects."], "caution": "Some of these results are doubtful; see the notes after them.", "structure": {"cell": {"a": 4.041, "b": 8.914, "c": 5.082}, "sites": [["Sc", "4c", 0, 0.2943, 0.25], ["Ni", "4c", 0, 0.5894, 0.25], ["Zn", "4a", 0, 0, 0]], "relaxed_in": "r²SCAN", "starting_structure": "a calculated one, made by putting other elements into a structure from the Materials Project or the Crystallography Open Database and relaxing it with the learned potential PET-OMat"}, "values": {"electron_phonon_coupling_lambda": 0.36, "lambda_by_the_element_that_moves": {"Sc": 0.11, "Ni": 0.13, "Zn": 0.11}, "three_lowest_branches_share_of_lambda_percent": 20, "most_strongly_coupled_share_of_the_zone_that_gives_half_of_lambda_percent": 42, "superconducting_temperature_K": 0.13, "superconducting_temperature_at_other_mu_star_K": {"0.10": 0.4, "0.16": 0}, "superconducting_temperature_anisotropic_K": 0.24, "superconducting_temperature_by_mcmillans_formula_K": 0.15, "superconducting_temperature_by_allen_and_dynes_formula_K": 0.15, "superconducting_gap_meV": 0.02, "london_penetration_depth_nm": 48, "coherence_length_nm": 3700, "sommerfeld_coefficient_with_phonon_enhancement_mJ_per_K2_per_mol_of_formula_units": 5.7, "states_of_both_spins_at_fermi_level_per_eV_per_atom": 0.59, "plasma_energy_eV": 4.8, "root_mean_square_fermi_speed_1e6_m_per_s": 0.47, "coupling_weighted_logarithmic_mean_phonon_energy_meV": 18, "coupling_weighted_root_mean_square_phonon_energy_meV": 21, "lambda_times_mean_square_phonon_energy_meV2": 150, "phonon_energy_below_which_half_of_lambda_lies_meV": 19, "highest_phonon_energy_meV": 33}, "ground_state": {"method": "r²SCAN", "program": "dft", "energy_above_hull_meV_per_atom": 0, "magnetic_order": "none"}, "notes_on_the_results": {"notes": ["The anisotropic transition temperature is from equations that let the gap vary over the Fermi surface, and follow the density of states away from the Fermi level. At a quarter of that temperature, the middle 90% of the states at the Fermi level have gaps of 0.021 to 0.051 meV, a spread of 98% of their mean. With a transition under 1 K, that spread is unsure, and isn't among the values.", "With an eighth of the points on the mesh for the Fermi surface, λ comes out within 1%, and the transition within 0.1 K. The full mesh's density of states is within 3% of the converged one. The phonons' own mesh wasn't refined. The phonons were calculated directly at none of the wavevectors that would double the primitive cell, so an instability there could be missed."]}, "run_times": {"this_property": ["r²SCAN single point, 2 runs (6 atoms): 6 s (120 k-points) and 28 s (960 k-points) on 4 vCPUs (Intel Xeon).", "r²SCAN relaxation (6 atoms, 480 k-points, 2 steps): 19 s on 4 vCPUs (Intel Xeon).", "r²SCAN DFPT electron–phonon coupling with its ground state, Boltzmann resistivity and Eliashberg equations (6 atoms, 9×9×9 k-mesh, 3×3×3 q-mesh, 20×20×20 fine k- and q-mesh): 38 min on 60 vCPUs (Intel Xeon).", "Together these used 38 vCPU-hours."]}}